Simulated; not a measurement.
{"material": "amorphous Si₀.₇Hf₀.₃O₁.₇₁N₀.₁₉ on Si", "family": "amorphous insulators on silicon, germanium and other cubic channels", "design": {"channel": "Si", "host": "Si", "guest": "Hf", "share": 0.3, "nitrogen": 0.1}, "what": "one periodic stack of amorphous Si₀.₇Hf₀.₃O₁.₇₁N₀.₁₉ and Si(001), with two interfaces", "formula": "Hf13N10O87Si118", "method": "A stack is periodic, with two abrupt interfaces on Si(001), and has no native oxide, interlayer, hydrogen or fixed charge. The insulator has just enough extra anions to take the electrons of the faces' cut bonds. The insulator was melted and quenched between the faces by the learned potential PET-MAD, with every mass set to 25 u, under restraints that keep the channel whole, its back bonds free of anions, the anions apart and the film unpolarised. Then r²SCAN relaxed it for up to about eight steps at one k-point, with the channel's inner planes held, and lined up the two sides by the potentials at their atoms. The insulator's edges are medians over 6 cells of the glass alone, which PET-MAD quenched and r²SCAN relaxed. They are from PBE0 with 1/ε∞ of exact exchange, in one snapshot of PET-MAD's zero-point and 300 K vibrations. The channel's edges are HSE06's at r²SCAN's lattice, with the valence edge raised as spin–orbit coupling raises r²SCAN's. The code is our DFT code, but for the channel's lattice and spin–orbit shift and the glass's ε∞, which are VASP's.", "check_against_measurements": {"summary": "This method failed its check, against internal photoemission from one group on 12 channels and photoemission from seven groups on silicon. Between channels, a change in the insulator's conduction edge over the channel's valence edge was 0.68 eV off (root mean square), where 0.5 was allowed and predicting no change gives 0.70. A change of insulator was 0.69 eV off for electrons, against 0.64, and 0.87 for holes, against 0.92. Without silica, both were about twice as far off as predicting no change. Against internal photoemission, the conduction edges of insulators other than silica lay 0.5 eV too low on silicon, on average, and 0.5 eV too high on germanium. Barriers for holes were 0.7 eV too high on average, and Al₂O₃'s and HfO₂'s on silicon 0.9 to 2.3 eV too high. Nine of the alloy channels weren't compared, SiGe among them. The channel's gap, which the barrier for electrons subtracts, is unchecked, as are the density, the permittivity and the bonds.", "properties": {}}, "caveats": ["The potential feels no long-range field, and it sets where the ions near the interface end up, and so the interface's dipole. Melting eight pairs again in r²SCAN moved their mean barriers by up to 0.7 eV, and the standard errors leave that out.", "A stack has a gap if r²SCAN gives it over 0.3 eV at its one k-point. The others are averaged in, and the mean is unsound if they are the majority.", "By our own rule, a cell is partly crystallised if its cations' strongest Bragg peak is over half a perfect crystal's. Glassy ones have 0.15 to 0.4 of it, and some lie between.", "The hybrid's gaps of these glasses can miss those of real films by about 2 eV either way. Silica's is 9.9 eV against a measured 8.9 (Afanas'ev and Stesmans, 2000)."], "against_photoemission": "This very pair wasn't compared. In the check's Si₀.₆Hf₀.₄O₂ on Si, the insulator's conduction edge over the channel's valence edge is 0.28 eV above one group's measured value, and the barrier for holes is 1.22 eV above one group's measured value. Nitrogen moves the valence edge, and this design may miss by another amount.", "this_stack": {"electron_barrier_ev": 1.356, "hole_barrier_ev": 5.119, "r2scan_gap_at_one_k_point_ev": 0.686}, "mean_of_all_stacks": {"electron_barrier_ev": 2.435, "hole_barrier_ev": 4.039, "percent_with_a_gap": 90.0}, "partly_crystallised": false, "strongest_bragg_peak_of_the_cations": 0.257, "mean_atom_of_the_channel_faces": {"bonds_to_insulator_anions": 2.0, "bonds_to_insulator_cations": 0.0, "bonds_along_the_face": 0.0, "share_with_under_four_bonds": 0.0}, "largest_force_left_ev_angstrom": 0.135, "quench_ps": 13.8, "structure_from_learned_potential": {"lattice_angstrom": [[10.88, 0.0, 0.0], [0.0, 10.88, 0.0], [0.0, 0.0, 32.662]], "sites_fractional": [["Si", 0.9981, 0.9838, 0.4087], ["Si", 0.2607, 0.2803, 0.4157], ["Si", 0.9951, 0.4882, 0.4106], ["Si", 0.2626, 0.7711, 0.4186], ["Si", 0.476, 0.9717, 0.422], ["Si", 0.8202, 0.2618, 0.4232], ["Si", 0.4803, 0.4728, 0.4264], ["Si", 0.8077, 0.7661, 0.4233], ["Si", 0.1345, 0.3822, 0.3697], ["Si", 0.3753, 0.1235, 0.3797], ["Si", 0.1364, 0.8714, 0.3707], ["Si", 0.3785, 0.619, 0.3803], ["Si", 0.629, 0.3635, 0.3844], ["Si", 0.886, 0.1266, 0.3717], ["Si", 0.6322, 0.8654, 0.3843], ["Si", 0.8816, 0.6293, 0.3729], ["Si", 0.0058, 0.2543, 0.331], ["Si", 0.2556, 0.0064, 0.333], ["Si", 0.0035, 0.7517, 0.3312], ["Si", 0.2582, 0.5105, 0.3321], ["Si", 0.5044, 0.2483, 0.337], ["Si", 0.7458, 0.9973, 0.3363], ["Si", 0.5038, 0.7482, 0.3376], ["Si", 0.7449, 0.4961, 0.3368], ["Si", 0.125, 0.125, 0.2915], ["Si", 0.375, 0.375, 0.2915], ["Si", 0.125, 0.625, 0.2915], ["Si", 0.375, 0.875, 0.2915], ["Si", 0.625, 0.125, 0.2915], ["Si", 0.875, 0.375, 0.2915], ["Si", 0.625, 0.625, 0.2915], ["Si", 0.875, 0.875, 0.2915], ["Si", 0.0, 0.0, 0.2498], ["Si", 0.25, 0.25, 0.2498], ["Si", 0.0, 0.5, 0.2498], ["Si", 0.25, 0.75, 0.2498], ["Si", 0.5, 0.0, 0.2498], ["Si", 0.75, 0.25, 0.2498], ["Si", 0.5, 0.5, 0.2498], ["Si", 0.75, 0.75, 0.2498], ["Si", 0.125, 0.375, 0.2082], ["Si", 0.375, 0.125, 0.2082], ["Si", 0.125, 0.875, 0.2082], ["Si", 0.375, 0.625, 0.2082], ["Si", 0.625, 0.375, 0.2082], ["Si", 0.875, 0.125, 0.2082], ["Si", 0.625, 0.875, 0.2082], ["Si", 0.875, 0.625, 0.2082], ["Si", 0.0, 0.25, 0.1665], ["Si", 0.25, 0.0, 0.1665], ["Si", 0.0, 0.75, 0.1665], ["Si", 0.25, 0.5, 0.1665], ["Si", 0.5, 0.25, 0.1665], ["Si", 0.75, 0.0, 0.1665], ["Si", 0.5, 0.75, 0.1665], ["Si", 0.75, 0.5, 0.1665], ["Si", 0.125, 0.125, 0.1249], ["Si", 0.375, 0.375, 0.1249], ["Si", 0.125, 0.625, 0.1249], ["Si", 0.375, 0.875, 0.1249], ["Si", 0.625, 0.125, 0.1249], ["Si", 0.875, 0.375, 0.1249], ["Si", 0.625, 0.625, 0.1249], ["Si", 0.875, 0.875, 0.1249], ["Si", 0.0074, 0.9926, 0.0862], ["Si", 0.2433, 0.2555, 0.0863], ["Si", 0.9952, 0.5018, 0.0778], ["Si", 0.2509, 0.7458, 0.0847], ["Si", 0.5015, 0.9982, 0.0835], ["Si", 0.7553, 0.2471, 0.0847], ["Si", 0.5026, 0.5028, 0.0823], ["Si", 0.7489, 0.7456, 0.0789], ["Si", 0.1237, 0.3642, 0.0393], ["Si", 0.3659, 0.1276, 0.0487], ["Si", 0.127, 0.8667, 0.0438], ["Si", 0.378, 0.6378, 0.0409], ["Si", 0.6287, 0.3662, 0.0435], ["Si", 0.8902, 0.1234, 0.0476], ["Si", 0.614, 0.8713, 0.0379], ["Si", 0.8715, 0.6259, 0.0299], ["Si", 0.0408, 0.194, 0.0], ["Si", 0.2494, 0.9998, 0.0067], ["Si", 0.9871, 0.7967, 0.9923], ["Si", 0.2751, 0.4793, 0.0064], ["Si", 0.4741, 0.2617, 0.0068], ["Si", 0.7702, 0.9914, 0.0097], ["Si", 0.4484, 0.8001, 0.9908], ["Si", 0.7225, 0.4897, 0.9944], ["O", 0.4638, 0.8675, 0.5287], ["Si", 0.2131, 0.2918, 0.6784], ["Si", 0.2575, 0.5447, 0.6496], ["Si", 0.3912, 0.0896, 0.701], ["O", 0.1356, 0.5596, 0.6202], ["O", 0.0474, 0.8258, 0.946], ["O", 0.3489, 0.5644, 0.8798], ["O", 0.7355, 0.8434, 0.717], ["Si", 0.405, 0.5815, 0.835], ["Si", 0.046, 0.1713, 0.4709], ["O", 0.9043, 0.2176, 0.4658], ["O", 0.8995, 0.8443, 0.5742], ["N", 0.6882, 0.2488, 0.7633], ["O", 0.2349, 0.1127, 0.5776], ["O", 0.0955, 0.6068, 0.8971], ["Hf", 0.2969, 0.4233, 0.7693], ["O", 0.8322, 0.185, 0.8292], ["O", 0.3602, 0.8069, 0.5971], ["N", 0.254, 0.5349, 0.9579], ["O", 0.4781, 0.3431, 0.7472], ["O", 0.1041, 0.9307, 0.5452], ["O", 0.4903, 0.1809, 0.9651], ["O", 0.506, 0.1188, 0.5416], ["O", 0.5367, 0.1175, 0.7086], ["O", 0.9541, 0.3804, 0.8032], ["O", 0.4745, 0.3652, 0.5621], ["Si", 0.9143, 0.3497, 0.9402], ["O", 0.6836, 0.3686, 0.8476], ["O", 0.2165, 0.7667, 0.8353], ["Hf", 0.0613, 0.3064, 0.8486], ["O", 0.8845, 0.7924, 0.779], ["O", 0.4755, 0.387, 0.9113], ["Hf", 0.438, 0.0476, 0.9309], ["O", 0.2273, 0.3278, 0.8182], ["Si", 0.9044, 0.0751, 0.6464], ["O", 0.1389, 0.2473, 0.72], ["Hf", 0.0278, 0.048, 0.9258], ["N", 0.0837, 0.1381, 0.871], ["O", 0.3036, 0.0291, 0.5052], ["O", 0.8733, 0.8949, 0.9918], ["O", 0.7691, 0.0125, 0.7772], ["O", 0.9279, 0.579, 0.7435], ["O", 0.4419, 0.4297, 0.8229], ["O", 0.5939, 0.2127, 0.6106], ["O", 0.1563, 0.2514, 0.4513], ["O", 0.1305, 0.4773, 0.7615], ["Si", 0.4602, 0.7591, 0.5636], ["Si", 0.9059, 0.7252, 0.828], ["N", 0.2366, 0.4295, 0.5602], ["O", 0.1733, 0.379, 0.895], ["O", 0.637, 0.3204, 0.6838], ["Si", 0.7252, 0.0557, 0.9224], ["O", 0.3513, 0.9661, 0.6781], ["O", 0.7202, 0.0736, 0.9716], ["N", 0.9965, 0.399, 0.569], ["O", 0.2015, 0.9533, 0.8981], ["Hf", 0.4439, 0.5459, 0.9404], ["O", 0.0565, 0.0335, 0.4523], ["Hf", 0.2667, 0.8373, 0.645], ["O", 0.1003, 0.8679, 0.6242], ["O", 0.3426, 0.0903, 0.7484], ["O", 0.8105, 0.1872, 0.6486], ["O", 0.6419, 0.8104, 0.7894], ["Si", 0.225, 0.0706, 0.8659], ["Si", 0.1915, 0.0484, 0.536], ["O", 0.0442, 0.5275, 0.4561], ["Si", 0.6947, 0.2796, 0.6399], ["Si", 0.8266, 0.8205, 0.6778], ["Hf", 0.8116, 0.4113, 0.5631], ["Hf", 0.3512, 0.3341, 0.8747], ["Hf", 0.1238, 0.78, 0.8877], ["O", 0.8794, 0.397, 0.4187], ["O", 0.3951, 0.3875, 0.9936], ["O", 0.9587, 0.7907, 0.7006], ["Hf", 0.6114, 0.3967, 0.7939], ["O", 0.0019, 0.0816, 0.684], ["N", 0.1393, 0.0819, 0.9802], ["O", 0.9325, 0.1736, 0.7557], ["O", 0.3696, 0.869, 0.4319], ["O", 0.7905, 0.3991, 0.9607], ["Hf", 0.1392, 0.2742, 0.5767], ["O", 0.4242, 0.6153, 0.5529], ["O", 0.0918, 0.1587, 0.5196], ["O", 0.0725, 0.6321, 0.5432], ["N", 0.3632, 0.9305, 0.977], ["N", 0.3275, 0.6038, 0.7901], ["O", 0.5172, 0.0212, 0.4677], ["Hf", 0.7676, 0.728, 0.5882], ["Si", 0.9977, 0.5027, 0.7806], ["Si", 0.0467, 0.1303, 0.7279], ["O", 0.5959, 0.766, 0.5835], ["O", 0.5969, 0.9865, 0.911], ["O", 0.8573, 0.7174, 0.4685], ["Si", 0.1397, 0.4984, 0.9263], ["O", 0.8299, 0.9471, 0.6528], ["O", 0.4639, 0.7303, 0.9469], ["Si", 0.1054, 0.5155, 0.5718], ["O", 0.6642, 0.5652, 0.7824], ["O", 0.9887, 0.6071, 0.8176], ["O", 0.1158, 0.729, 0.7596], ["O", 0.604, 0.5455, 0.9714], ["Si", 0.5647, 0.244, 0.5619], ["O", 0.886, 0.8939, 0.4216], ["O", 0.9726, 0.8192, 0.8573], ["O", 0.1737, 0.7501, 0.4587], ["O", 0.7126, 0.1918, 0.9014], ["O", 0.0165, 0.4538, 0.9501], ["O", 0.2495, 0.0283, 0.8195], ["N", 0.9648, 0.2118, 0.9539], ["Si", 0.3823, 0.4799, 0.5717], ["O", 0.6949, 0.2838, 0.5416], ["Si", 0.5841, 0.2516, 0.7236], ["O", 0.2499, 0.4373, 0.6875], ["Si", 0.2525, 0.9972, 0.7719], ["O", 0.9755, 0.0618, 0.6026], ["Si", 0.7508, 0.8739, 0.7642], ["O", 0.5287, 0.662, 0.841], ["O", 0.3039, 0.8576, 0.7668], ["O", 0.3375, 0.2106, 0.6782], ["Si", 0.0194, 0.9218, 0.5866], ["O", 0.7483, 0.4013, 0.6187], ["O", 0.3756, 0.5051, 0.6221], ["N", 0.3488, 0.1484, 0.8848], ["O", 0.7876, 0.7113, 0.6485], ["O", 0.5396, 0.5381, 0.4635], ["Hf", 0.0306, 0.6786, 0.4862], ["Si", 0.4521, 0.0088, 0.5123], ["O", 0.116, 0.0188, 0.752], ["Si", 0.8044, 0.1587, 0.7802], ["O", 0.8567, 0.0002, 0.9101], ["Si", 0.241, 0.737, 0.7878], ["O", 0.7884, 0.5855, 0.5545], ["O", 0.7695, 0.6908, 0.8427], ["O", 0.137, 0.2813, 0.6374], ["O", 0.2732, 0.6757, 0.6725], ["Si", 0.7756, 0.2692, 0.866], ["O", 0.8976, 0.3408, 0.8878], ["Si", 0.9801, 0.719, 0.7422], ["Si", 0.6491, 0.6802, 0.8133], ["O", 0.3666, 0.3705, 0.4346]]}, "structure_after_r2scan": {"lattice_angstrom": [[10.88, 0.0, 0.0], [0.0, 10.88, 0.0], [0.0, 0.0, 32.662]], "sites_fractional": [["Si", 0.9967, 0.9831, 0.407], ["Si", 0.2616, 0.2811, 0.414], ["Si", 0.9944, 0.4888, 0.4082], ["Si", 0.2617, 0.7695, 0.4158], ["Si", 0.4714, 0.9715, 0.4192], ["Si", 0.8169, 0.2651, 0.4191], ["Si", 0.4816, 0.4707, 0.4255], ["Si", 0.8036, 0.7689, 0.4204], ["Si", 0.1355, 0.3828, 0.3686], ["Si", 0.373, 0.1238, 0.3784], ["Si", 0.1356, 0.8716, 0.3696], ["Si", 0.3798, 0.6164, 0.3804], ["Si", 0.6277, 0.3629, 0.3838], ["Si", 0.8864, 0.1266, 0.3701], ["Si", 0.6296, 0.8668, 0.383], ["Si", 0.8804, 0.6314, 0.3716], ["Si", 0.0066, 0.2549, 0.3303], ["Si", 0.2549, 0.0063, 0.332], ["Si", 0.0035, 0.7522, 0.3303], ["Si", 0.2595, 0.5119, 0.3315], ["Si", 0.5037, 0.2483, 0.3362], ["Si", 0.7458, 0.9968, 0.3352], ["Si", 0.5015, 0.7473, 0.3368], ["Si", 0.745, 0.495, 0.3359], ["Si", 0.125, 0.125, 0.2915], ["Si", 0.375, 0.375, 0.2915], ["Si", 0.125, 0.625, 0.2915], ["Si", 0.375, 0.875, 0.2915], ["Si", 0.625, 0.125, 0.2915], ["Si", 0.875, 0.375, 0.2915], ["Si", 0.625, 0.625, 0.2915], ["Si", 0.875, 0.875, 0.2915], ["Si", 0.0, 0.0, 0.2498], ["Si", 0.25, 0.25, 0.2498], ["Si", 0.0, 0.5, 0.2498], ["Si", 0.25, 0.75, 0.2498], ["Si", 0.5, 0.0, 0.2498], ["Si", 0.75, 0.25, 0.2498], ["Si", 0.5, 0.5, 0.2498], ["Si", 0.75, 0.75, 0.2498], ["Si", 0.125, 0.375, 0.2082], ["Si", 0.375, 0.125, 0.2082], ["Si", 0.125, 0.875, 0.2082], ["Si", 0.375, 0.625, 0.2082], ["Si", 0.625, 0.375, 0.2082], ["Si", 0.875, 0.125, 0.2082], ["Si", 0.625, 0.875, 0.2082], ["Si", 0.875, 0.625, 0.2082], ["Si", 0.0, 0.25, 0.1665], ["Si", 0.25, 0.0, 0.1665], ["Si", 0.0, 0.75, 0.1665], ["Si", 0.25, 0.5, 0.1665], ["Si", 0.5, 0.25, 0.1665], ["Si", 0.75, 0.0, 0.1665], ["Si", 0.5, 0.75, 0.1665], ["Si", 0.75, 0.5, 0.1665], ["Si", 0.125, 0.125, 0.1249], ["Si", 0.375, 0.375, 0.1249], ["Si", 0.125, 0.625, 0.1249], ["Si", 0.375, 0.875, 0.1249], ["Si", 0.625, 0.125, 0.1249], ["Si", 0.875, 0.375, 0.1249], ["Si", 0.625, 0.625, 0.1249], ["Si", 0.875, 0.875, 0.1249], ["Si", 0.0043, 0.995, 0.0857], ["Si", 0.2422, 0.2564, 0.0861], ["Si", 0.9925, 0.5035, 0.0779], ["Si", 0.2485, 0.7475, 0.0841], ["Si", 0.4993, 0.0003, 0.083], ["Si", 0.7532, 0.249, 0.0845], ["Si", 0.5019, 0.5031, 0.0821], ["Si", 0.7462, 0.7479, 0.0783], ["Si", 0.1186, 0.3644, 0.0391], ["Si", 0.3631, 0.1288, 0.0476], ["Si", 0.1231, 0.8686, 0.0429], ["Si", 0.3764, 0.6371, 0.0401], ["Si", 0.6256, 0.3654, 0.0424], ["Si", 0.8856, 0.1248, 0.0464], ["Si", 0.6107, 0.8737, 0.0366], ["Si", 0.8678, 0.6272, 0.029], ["Si", 0.0357, 0.1955, 0.9991], ["Si", 0.2446, 0.0021, 0.006], ["Si", 0.9813, 0.8008, 0.9919], ["Si", 0.269, 0.4803, 0.0065], ["Si", 0.469, 0.2636, 0.0054], ["Si", 0.7659, 0.9948, 0.0078], ["Si", 0.4458, 0.8013, 0.9894], ["Si", 0.7193, 0.4907, 0.9942], ["O", 0.4585, 0.8733, 0.526], ["Si", 0.2045, 0.2972, 0.6743], ["Si", 0.2486, 0.5502, 0.6453], ["Si", 0.3819, 0.0959, 0.6986], ["O", 0.1265, 0.5627, 0.6161], ["O", 0.0433, 0.8278, 0.9449], ["O", 0.3424, 0.5662, 0.8789], ["O", 0.7259, 0.8296, 0.7162], ["Si", 0.399, 0.5873, 0.8348], ["Si", 0.0419, 0.1745, 0.4673], ["O", 0.901, 0.2226, 0.4624], ["O", 0.8899, 0.8389, 0.5724], ["N", 0.6817, 0.2559, 0.7594], ["O", 0.2236, 0.1108, 0.5745], ["O", 0.0933, 0.6077, 0.8949], ["Hf", 0.2934, 0.4282, 0.7703], ["O", 0.819, 0.1821, 0.8255], ["O", 0.3532, 0.8123, 0.594], ["N", 0.2453, 0.5382, 0.9581], ["O", 0.471, 0.3497, 0.7449], ["O", 0.0892, 0.9331, 0.5417], ["O", 0.4818, 0.1849, 0.9626], ["O", 0.491, 0.1258, 0.5379], ["O", 0.5275, 0.1229, 0.7061], ["O", 0.9537, 0.3786, 0.8026], ["O", 0.4688, 0.3728, 0.5586], ["Si", 0.9051, 0.3505, 0.9388], ["O", 0.6816, 0.3713, 0.8431], ["O", 0.2088, 0.7732, 0.8344], ["Hf", 0.0593, 0.3112, 0.8498], ["O", 0.8783, 0.7923, 0.7781], ["O", 0.4752, 0.3966, 0.9098], ["Hf", 0.4301, 0.0485, 0.9301], ["O", 0.2253, 0.3341, 0.8183], ["Si", 0.8895, 0.0684, 0.6449], ["O", 0.1275, 0.2506, 0.7149], ["Hf", 0.0202, 0.0495, 0.9254], ["N", 0.0769, 0.142, 0.8695], ["O", 0.2926, 0.0277, 0.5021], ["O", 0.8708, 0.9031, 0.9874], ["O", 0.7658, 0.0165, 0.769], ["O", 0.9216, 0.5763, 0.7432], ["O", 0.4399, 0.4367, 0.8211], ["O", 0.5814, 0.2162, 0.6068], ["O", 0.1556, 0.2522, 0.4494], ["O", 0.1272, 0.4781, 0.7599], ["Si", 0.453, 0.7643, 0.5602], ["Si", 0.9007, 0.7247, 0.8278], ["N", 0.2305, 0.4346, 0.5559], ["O", 0.171, 0.3816, 0.8954], ["O", 0.6239, 0.3246, 0.6795], ["Si", 0.7165, 0.0596, 0.9205], ["O", 0.3422, 0.9731, 0.675], ["O", 0.7135, 0.0774, 0.9697], ["N", 0.9923, 0.3982, 0.5641], ["O", 0.1955, 0.9579, 0.8961], ["Hf", 0.4402, 0.5487, 0.9429], ["O", 0.0544, 0.0354, 0.4505], ["Hf", 0.2593, 0.8439, 0.6416], ["O", 0.0931, 0.8705, 0.6205], ["O", 0.3323, 0.0953, 0.7458], ["O", 0.7885, 0.1742, 0.6482], ["O", 0.6386, 0.8206, 0.7906], ["Si", 0.2186, 0.0756, 0.8646], ["Si", 0.18, 0.0485, 0.5326], ["O", 0.0418, 0.5244, 0.4546], ["Si", 0.6842, 0.2765, 0.6367], ["Si", 0.8169, 0.8107, 0.6768], ["Hf", 0.8067, 0.4065, 0.5583], ["Hf", 0.3494, 0.3406, 0.8749], ["Hf", 0.1187, 0.782, 0.888], ["O", 0.8751, 0.4014, 0.416], ["O", 0.3897, 0.3899, 0.9916], ["O", 0.9497, 0.7837, 0.6993], ["Hf", 0.6062, 0.4054, 0.791], ["O", 0.9905, 0.081, 0.6811], ["N", 0.1346, 0.0845, 0.9786], ["O", 0.9238, 0.1825, 0.7515], ["O", 0.3672, 0.8679, 0.4304], ["O", 0.7807, 0.4021, 0.958], ["Hf", 0.1371, 0.2776, 0.5718], ["O", 0.415, 0.6223, 0.5486], ["O", 0.0837, 0.162, 0.5167], ["O", 0.0637, 0.6349, 0.54], ["N", 0.3583, 0.9311, 0.9759], ["N", 0.3211, 0.6095, 0.7896], ["O", 0.5097, 0.0259, 0.4649], ["Hf", 0.7585, 0.7238, 0.5864], ["Si", 0.9944, 0.5016, 0.7799], ["Si", 0.0369, 0.1344, 0.7243], ["O", 0.5882, 0.7664, 0.5807], ["O", 0.5885, 0.9892, 0.9091], ["O", 0.852, 0.7153, 0.4654], ["Si", 0.1335, 0.5017, 0.9261], ["O", 0.8201, 0.9384, 0.6525], ["O", 0.4588, 0.7332, 0.9447], ["Si", 0.098, 0.5179, 0.5678], ["O", 0.6542, 0.5756, 0.7808], ["O", 0.9829, 0.6066, 0.8167], ["O", 0.1082, 0.7298, 0.7589], ["O", 0.6018, 0.5525, 0.9719], ["Si", 0.5543, 0.2483, 0.558], ["O", 0.883, 0.8968, 0.4211], ["O", 0.9678, 0.819, 0.8567], ["O", 0.1689, 0.7486, 0.4552], ["O", 0.7004, 0.194, 0.8979], ["O", 0.0061, 0.4569, 0.947], ["O", 0.2417, 0.0363, 0.8174], ["N", 0.9585, 0.214, 0.9527], ["Si", 0.3751, 0.4868, 0.5675], ["O", 0.6859, 0.2822, 0.5378], ["Si", 0.5755, 0.2578, 0.7205], ["O", 0.2382, 0.443, 0.6821], ["Si", 0.2426, 0.0028, 0.77], ["O", 0.9563, 0.0577, 0.6002], ["Si", 0.7454, 0.8744, 0.7623], ["O", 0.5207, 0.6713, 0.8402], ["O", 0.2929, 0.8628, 0.7651], ["O", 0.3307, 0.2182, 0.6758], ["Si", 0.0074, 0.9215, 0.5836], ["O", 0.7524, 0.3895, 0.6147], ["O", 0.3678, 0.5137, 0.6178], ["N", 0.3426, 0.1541, 0.8832], ["O", 0.7785, 0.7032, 0.6465], ["O", 0.5417, 0.5283, 0.4641], ["Hf", 0.0255, 0.6782, 0.4822], ["Si", 0.4419, 0.0131, 0.5087], ["O", 0.1068, 0.0252, 0.7494], ["Si", 0.7967, 0.163, 0.7761], ["O", 0.8491, 0.0082, 0.9069], ["Si", 0.2332, 0.7421, 0.7873], ["O", 0.7797, 0.5803, 0.5535], ["O", 0.764, 0.6904, 0.8419], ["O", 0.1331, 0.2819, 0.6325], ["O", 0.2643, 0.6819, 0.6681], ["Si", 0.7686, 0.2686, 0.8629], ["O", 0.8896, 0.3385, 0.8858], ["Si", 0.9728, 0.7166, 0.7417], ["Si", 0.6421, 0.688, 0.8132], ["O", 0.3677, 0.3679, 0.434]]}, "definitions": "The barrier for holes is the channel's valence edge less the insulator's, and that for electrons is the insulator's conduction edge less the channel's. By our own rule, the glass's valence edge passes over one filled level for every 20 anions, which in oxides usually puts it 0.2 to 0.7 eV under the highest, and with nitrogen can put it further. Its conduction edge passes over up to as many empty levels that are spread over fewer than ten atoms.", "run_times": ["r²SCAN and HSE06 on the channel's crystal in our DFT code (8 atoms): 26 s on 16 vCPUs (Intel Xeon).", "melt, quench and vibrations of the glass with PET-MAD, 6 runs (116 atoms): 943 to 2,788 s each on 4 vCPUs (AMD EPYC, Intel Xeon).", "r²SCAN relaxation of the glass in our DFT code, 6 runs (116 atoms): 164 to 532 s each on 16 vCPUs (AMD EPYC, Intel Xeon).", "levels of the glass in our DFT code, once with HSE06 and twice with dielectric-dependent PBE0, 6 runs (116 atoms): 365 to 622 s each on 16 vCPUs (AMD EPYC, Intel Xeon).", "melt and quench of the insulator on the channel with PET-MAD, 10 runs (228 atoms): 996 to 1,320 s each on 16 vCPUs (AMD EPYC).", "r²SCAN relaxation of the stack in our DFT code, 10 runs (228 atoms): 113 to 448 s each on 16 vCPUs (Intel Xeon)."]}